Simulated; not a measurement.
{"formula": "Ta2Se3S", "space_group": "P-6m2", "property": "band gap", "method": {"name": "HSE06, without phonons or spin–orbit coupling", "program": "dft", "known_error": "In our tests HSE06 left no gap in two magnets that are measured to have one of about 1 eV or more."}, "notes": ["The calculation keeps the crystal's symmetry, so it could miss a gap that needs orbitals or charges to order, or atoms to pair.", "Spin–orbit coupling, which is left out, can open a gap in a partly filled 4d or 5d shell.", "An atomic sphere holds only a third to three quarters of a 4d or 5d ion's spin.", "The remaining notes are on the crystal's structure and ground state.", "The magnetic orders were compared without spin–orbit coupling, which is strong on Ta, and can change which is lowest.", "r²SCAN+rVV10 can give a metal moments that are too large, or that the real one lacks, and can choose the wrong order."], "caution": "The crystal's structure or ground state is in some doubt; see the notes after the results.", "values": {"band_gap_eV": 0.0, "sizes_of_the_largest_moments_within_atomic_spheres_μB": {"Ta": 0.47}}, "structure": {"cell": {"a": 3.42, "c": 25.694}, "sites": [["Ta", "1a", 0, 0, 0], ["Ta", "1b", 0, 0, 0.5], ["Ta", "2h", "1/3", "2/3", 0.2457], ["Se", "2g", 0, 0, 0.1805], ["Se", "2g", 0, 0, 0.311], ["Se", "2h", "1/3", "2/3", 0.4348], ["S", "2h", "1/3", "2/3", 0.0595]], "relaxed_in": "r²SCAN+rVV10", "starting_structure": "a calculated one from the Alexandria database"}, "ground_state": {"method": "r²SCAN+rVV10", "program": "dft", "energy_above_hull_meV_per_atom": 10, "band_gap_eV": 0.0, "band_gap_with_spin_orbit_eV": 0.0, "magnetic_order": "ferromagnetic", "kind_of_order_is_decided_in_this_method": false}, "notes_on_the_results": {"notes": ["It isn't counted as a half-metal in HSE06: the minority spin has a gap of 0.55 eV, but the Fermi level lies at or beyond its upper edge.", "The remaining notes are on the crystal's structure and ground state.", "The crystal's relaxation began in space group P3m1 with 12 atoms in the primitive cell, and ended within 0.03 Å of the higher symmetry of space group P-6m2.", "The magnetic order is undecided, since the lowest states are too close to rank with confidence."]}, "run_times": {"this_property": ["HSE06 single point with band energies (12 atoms, 144 k-points, bands at 7 k-points, spin-polarised): 4.3 min on 16 vCPUs (AMD EPYC).", "HSE06 single point with band energies (12 atoms, 144 k-points, bands at 7 k-points, spin-polarised): 2.7 min on 32 vCPUs (AMD EPYC).", "PBEsol+U single point, 4 runs (12 atoms, 25 k-points, spin-polarised): 10 to 21 s each on 4 vCPUs (AMD EPYC), summing to 61 s.", "PBEsol+U search for the lowest filling of the orbitals (12 atoms, 25 k-points, spin-polarised, light settings): 3.8 min on 4 vCPUs (AMD EPYC).", "Together these used 2.9 vCPU-hours."]}}